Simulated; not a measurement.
{"reaction": "Rh(iPr-amd)3 + H2 → RhH(iPr-amd)2 + HiPr-amd", "what": "Exchange of iPr-amd in tris(N,N'-diisopropylacetamidinato)rhodium with H2, in the gas", "ligands": {"iPr-amd": "N,N'-diisopropylacetamidinato"}, "about": "Each species is calculated as one uncharged molecule in vacuum, in its lowest form found, whatever its form in a real solid, liquid or vapour. Molecules are chosen to fill series, and some have never been made.", "series": ["Exchange of X in RhX3 with H2, in the gas"], "method": {"program": "The DFT code, in Gaussian basis sets, with all electrons and scalar relativity (X2C).", "structures": "Shapes, conformers and spins were searched with the learned potential OrbMol-v2. The lowest few of each spin were then relaxed in PBE0-D3(BJ), which also gave the harmonic vibrations. That used x2c-TZVPPall on C and H, and the energies' basis on other atoms.", "energies": "Single points on those structures, each with a search for lower electronic states, in x2c-TZVPPall (quadruple zeta from K on) with added diffuse functions, and with no counterpoise correction. Open shells are unrestricted, and so is a singlet where that lowers it. Each species has the spin that is lowest in ωB97M-V, which is the main method. ωB97M(2) is a double hybrid. Its second-order term can fail badly for a partly filled d shell, above all in the first row.", "thermal_terms": "An ideal gas at 1 bar, of rigid rotors with PBE0-D3(BJ)'s unscaled harmonic vibrations. The entropy of modes under about 100 cm⁻¹ is damped by Grimme's formula. Only one conformer counts, so entropies and free energies of floppy molecules are rough. All the methods share these terms, and the spin–orbit shift.", "charges_and_bond_orders": "Intrinsic charges and spin populations come from the DFT code's own form of intrinsic atomic orbitals, and bond orders are Wiberg–Mayer indices in similar orbitals.", "spin_orbit_coupling": "Its shift is that of self-consistent two-component PBE0, in a triple-zeta basis with spin–orbit core potentials on heavy atoms. A light degenerate radical has its first-order lowering instead, and a free F, Cl or Br atom has its hydride's shift plus that lowering (an atom's from the DFT code's built-in PBE atom)."}, "check_against_measurements": "This reaction counts as unchecked, as the check had too few cases like it. On 30 measured exchange enthalpies (nearly all the mean, per ligand, of replacing all of a centre's halides, methyls or hydrides with HF or water), ωB97M-V is off by a mean of 5 kJ/mol (11%), and passes the marks that were set beforehand.", "check_of_the_search": "Of 139 random reactions that were searched again, with 2.5 times the effort and other random starts, 0 of 263 species and 2 of 32 saddles came out over 4 kJ/mol lower. The largest fall in a barrier was 41 kJ/mol (13%). The reaction enthalpies moved by a mean of 0.1 kJ/mol (0.04%). That leaves out 1 whose repeat hadn't ended.", "products_less_reactants": {"enthalpy_at_298_K_kJ_per_mol": {"ωB97M-V": 67.4, "PBE0-D3(BJ)": 52.6, "r²SCAN-D4": 66.1, "ωB97M(2)": 79.8}, "agreement": "The 4 values agree on its sign. They span 27 kJ/mol, or 40% of ωB97M-V's.", "its_parts_kJ_per_mol": {"ωB97M-V electronic energy": 55.5, "spin–orbit shift": 0.4, "PBE0-D3(BJ) zero-point energy": 15.7, "heating to 298 K": -4.2}, "PBE0-D3(BJ)_entropy_at_298_K_J_per_mol_K": 147, "ωB97M-V_Gibbs_energy_at_1_bar_kJ_per_mol": {"298 K": 24, "500 K": -5, "700 K": -33}, "D3(BJ)_dispersion's_part_of_PBE0's_value_kJ_per_mol": 79.1}, "barrier": {"path": "One step, in the reactant's spin, in which one molecule of the co-reactant binds to the centre, and passes a hydrogen to the leaving ligand's donor atom. No other mechanism was searched, and one may be faster. Oxidative addition followed by reductive elimination, a common path on a centre with d electrons to spare, wasn't searched.", "search": "It's the lowest found in 48 tries with the learned potential OrbMol-v2, refined in PBE0-D3(BJ). Only the potential's own saddle, which lies close by, was followed downhill to both sides.", "check_against_measurements": "This kind of step is unchecked, as the check had no such case. A check on 9 measured activation energies (of β-hydride elimination from alkyls of B, Al and Ga, and of the decay of SiH4, Si2H6 and GeH4) missed its marks, as only 5 gave a saddle in PBE0. With ωB97M-V added for such saddles, 9 of the same cases give one, and ωB97M-V is off by a mean of 10 kJ/mol (6.3%), and most on Si2H6, whose saddle lies under its products. Its changes between like molecules are 83% off, and too few are clear for a verdict.", "from_the_separate_reactants_to_the_saddle_without_tunnelling": {"enthalpy_at_298_K_kJ_per_mol": {"ωB97M-V": 121.7, "PBE0-D3(BJ)": 122.4, "r²SCAN-D4": 120.2, "ωB97M(2)": 130.0}, "agreement": "The 4 values agree on its sign. They span 10 kJ/mol, or 8% of ωB97M-V's.", "its_parts_kJ_per_mol": {"ωB97M-V electronic energy": 117.6, "spin–orbit shift": -0.4, "PBE0-D3(BJ) zero-point energy": 12.3, "heating to 298 K": -7.9}, "PBE0-D3(BJ)_entropy_at_298_K_J_per_mol_K": -117, "ωB97M-V_Gibbs_energy_at_1_bar_kJ_per_mol": {"298 K": 157, "500 K": 179, "700 K": 201}, "D3(BJ)_dispersion's_part_of_PBE0's_value_kJ_per_mol": -4.3}, "saddle_in_PBE0-D3(BJ)": {"imaginary_wavenumber_cm⁻¹": 387, "breaking": [{"bond": "H–H", "length_Å": 0.765, "order": 0.88}, {"bond": "Rh–N", "length_Å": 2.872, "order": 0.05}], "forming": [{"bond": "N–H", "length_Å": 2.069, "order": 0.04}, {"bond": "Rh–H", "length_Å": 2.378, "order": 0.03}], "moving_hydrogen's_intrinsic_charge_e": 0.02, "centre's_intrinsic_charge_e": 1.0, "atoms_Å": "Rh 0.000 0.000 0.000; C -4.746 1.352 1.308; C -3.599 0.791 2.145; C -3.038 1.885 3.043; N -2.533 0.255 1.330; C -2.576 -0.951 0.845; C -3.760 -1.871 1.052; N -1.519 -1.393 0.149; C -1.541 -2.715 -0.448; C -1.865 -2.697 -1.939; C -0.264 -3.485 -0.159; H -5.537 1.759 1.944; H -5.185 0.586 0.666; H -4.381 2.154 0.663; H -4.015 0.024 2.816; H -2.231 1.499 3.668; H -2.634 2.705 2.444; H -3.815 2.291 3.694; H -3.476 -2.756 1.625; H -4.163 -2.213 0.098; H -4.558 -1.371 1.590; H -2.340 -3.289 0.025; H -2.797 -2.160 -2.121; H -1.976 -3.716 -2.318; H -1.073 -2.208 -2.503; H -0.187 -3.714 0.904; H 0.606 -2.900 -0.442; H -0.247 -4.429 -0.710; C -0.078 -1.602 3.236; C 1.328 -1.270 2.766; C 2.171 -2.527 2.588; N 1.285 -0.479 1.556; C 2.050 0.577 1.358; C 3.144 1.005 2.285; N 1.696 1.211 0.254; C 2.261 2.460 -0.194; C 1.656 3.664 0.520; C 2.111 2.593 -1.699; H -0.597 -2.201 2.489; H -0.662 -0.693 3.382; H -0.044 -2.158 4.175; H 1.797 -0.667 3.555; H 3.190 -2.276 2.287; H 2.218 -3.096 3.519; H 1.742 -3.168 1.817; H 3.711 0.145 2.640; H 3.829 1.696 1.798; H 2.724 1.510 3.158; H 3.338 2.451 0.022; H 2.110 4.594 0.170; H 0.582 3.714 0.334; H 1.804 3.596 1.599; H 2.575 3.517 -2.050; H 1.056 2.611 -1.974; H 2.582 1.753 -2.211; C -1.996 2.765 -1.150; C -1.898 1.605 -2.125; C -3.227 0.870 -2.242; N -0.846 0.712 -1.713; C 0.011 0.094 -2.478; C 0.128 0.232 -3.958; N 0.781 -0.689 -1.719; C 2.046 -1.238 -2.180; C 1.831 -2.484 -3.036; C 2.998 -1.541 -1.041; H -1.076 3.350 -1.145; H -2.821 3.425 -1.421; H -2.168 2.376 -0.146; H -1.646 2.010 -3.114; H -3.491 0.439 -1.277; H -3.163 0.066 -2.976; H -4.019 1.556 -2.548; H -0.500 -0.510 -4.458; H 1.154 0.079 -4.288; H -0.198 1.219 -4.281; H 2.541 -0.483 -2.809; H 1.138 -2.299 -3.857; H 2.782 -2.810 -3.464; H 1.428 -3.300 -2.436; H 3.910 -1.986 -1.443; H 2.558 -2.241 -0.333; H 3.257 -0.634 -0.502; H -0.177 1.789 1.557; H -0.828 1.391 1.615"}}, "rates": {"method": "Transition-state theory for this one path, with no tunnelling or recrossing, for a free precursor molecule in 100 Pa of the co-reactant. It's capped where the step or its reverse would outrun the collisions of hard spheres 5 Å across. Oxidative addition followed by reductive elimination, a common path on a centre with d electrons to spare, wasn't searched. It's the forward rate alone, in the high-pressure limit, so a small molecule at a reactor's pressure can be far slower, and a surface far faster. The rates aren't checked against measurements, and an error of 10 kJ/mol changes one 8-fold at 300 °C. The methods share their entropies, whose error can be tenfold too, and isn't in the spread.", "200 °C": {"log10_of_the_rate_per_s": {"ωB97M-V": -9.5, "PBE0-D3(BJ)": -9.5, "r²SCAN-D4": -9.3, "ωB97M(2)": -10.4}, "spread_across_methods_in_powers_of_ten": 1.1, "in_ωB97M-V": {"set_by": "the saddle", "ΔH_kJ_per_mol": 120, "log10_of_the_prefactor_of_exp(−ΔH/RT)_per_s": 3.8}}, "300 °C": {"log10_of_the_rate_per_s": {"ωB97M-V": -7.0, "PBE0-D3(BJ)": -7.0, "r²SCAN-D4": -6.8, "ωB97M(2)": -7.7}, "spread_across_methods_in_powers_of_ten": 0.9, "in_ωB97M-V": {"set_by": "the saddle", "ΔH_kJ_per_mol": 120, "log10_of_the_prefactor_of_exp(−ΔH/RT)_per_s": 4.0}}, "400 °C": {"log10_of_the_rate_per_s": {"ωB97M-V": -5.2, "PBE0-D3(BJ)": -5.3, "r²SCAN-D4": -5.1, "ωB97M(2)": -5.9}, "spread_across_methods_in_powers_of_ten": 0.8, "in_ωB97M-V": {"set_by": "the saddle", "ΔH_kJ_per_mol": 120, "log10_of_the_prefactor_of_exp(−ΔH/RT)_per_s": 4.1}}}, "species": [{"species": "Rh(iPr-amd)3", "name": "tris(N,N'-diisopropylacetamidinato)rhodium", "formula": "C24H51N6Rh", "spin": "singlet", "spins_tried": ["singlet", "triplet", "quintet"], "starts_relaxed": {"by the learned potential": 66, "by DFT, until clearly higher": 4}, "in_PBE0-D3(BJ)": {"bonds_to_the_centre": [{"ligand": "iPr-amd", "count": 3, "binds": "by 2 of its 2 possible donor atoms", "distances_Å": {"Rh–N": [2.066, 2.078]}, "sum_of_those_bonds'_orders": 0.89, "ligand's_intrinsic_charge_e": -0.33}], "angles_degrees": {"N–Rh–N": [63, 89, 105, 164]}, "centre's_charge_e": {"intrinsic": 0.97, "Bader": 1.21}, "dipole_moment_D": 0.06, "highest_filled_level_eV": -4.9, "orbital_gap_eV": 4.68, "zero_point_energy_kJ_per_mol": 1933.4, "entropy_at_298_K_J_per_mol_K": 939, "strongest_harmonic_infrared_bands_[cm⁻¹,km/mol]": [[1208, 208], [1604, 1103], [3009, 220], [3062, 259], [3120, 234]], "atoms_Å": "Rh 0.000 0.000 0.000; C -2.983 2.204 1.643; C -2.217 1.032 2.247; C -1.131 1.541 3.181; N -1.665 0.173 1.231; C -2.203 -0.945 0.784; C -3.520 -1.517 1.206; N -1.419 -1.497 -0.121; C -1.713 -2.716 -0.829; C -1.386 -2.588 -2.309; C -0.973 -3.908 -0.232; H -3.356 2.871 2.425; H -3.834 1.860 1.054; H -2.327 2.780 0.987; H -2.922 0.452 2.856; H -0.615 0.719 3.674; H -0.395 2.110 2.617; H -1.563 2.191 3.946; H -3.404 -2.551 1.536; H -4.217 -1.513 0.365; H -3.967 -0.946 2.015; H -2.789 -2.916 -0.744; H -1.957 -1.787 -2.775; H -1.606 -3.522 -2.830; H -0.328 -2.361 -2.432; H -1.257 -4.073 0.808; H 0.104 -3.731 -0.263; H -1.185 -4.821 -0.793; C 0.002 -2.136 3.064; C 1.326 -1.526 2.630; C 2.251 -2.612 2.094; N 1.126 -0.473 1.667; C 1.747 0.690 1.684; C 2.759 1.079 2.715; N 1.330 1.442 0.684; C 1.804 2.764 0.363; C 0.891 3.847 0.929; C 1.957 2.941 -1.139; H -0.512 -2.550 2.198; H -0.651 -1.391 3.516; H 0.171 -2.937 3.786; H 1.800 -1.094 3.521; H 3.238 -2.213 1.856; H 2.375 -3.415 2.824; H 1.832 -3.041 1.182; H 3.557 0.338 2.773; H 3.203 2.047 2.500; H 2.288 1.136 3.699; H 2.798 2.901 0.808; H 1.238 4.841 0.639; H -0.124 3.714 0.550; H 0.853 3.803 2.019; H 2.317 3.946 -1.367; H 0.996 2.795 -1.628; H 2.658 2.218 -1.553; C -1.647 2.862 -2.356; C -1.744 1.346 -2.485; C -3.064 0.854 -1.913; N -0.629 0.682 -1.859; C 0.459 0.251 -2.468; C 0.774 0.408 -3.922; N 1.261 -0.337 -1.602; C 2.545 -0.904 -1.925; C 2.471 -2.419 -2.078; C 3.589 -0.536 -0.882; H -0.757 3.246 -2.856; H -2.522 3.348 -2.795; H -1.592 3.144 -1.302; H -1.745 1.102 -3.555; H -3.102 1.058 -0.845; H -3.182 -0.219 -2.055; H -3.899 1.365 -2.396; H 1.010 -0.557 -4.373; H 1.644 1.055 -4.048; H -0.054 0.850 -4.469; H 2.875 -0.488 -2.886; H 1.790 -2.705 -2.882; H 3.455 -2.838 -2.300; H 2.108 -2.869 -1.153; H 4.554 -0.980 -1.137; H 3.280 -0.909 0.093; H 3.712 0.543 -0.804"}}, {"species": "H2", "name": "hydrogen", "formula": "H2", "smiles": "[H][H]", "spin": "singlet"}, {"species": "RhH(iPr-amd)2", "name": "bis(N,N'-diisopropylacetamidinato)hydridorhodium", "formula": "C16H35N4Rh", "spin": "singlet", "spins_tried": ["singlet", "triplet", "quintet"], "starts_relaxed": {"by the learned potential": 66, "by DFT, until clearly higher": 7}, "in_PBE0-D3(BJ)": {"bonds_to_the_centre": [{"ligand": "H", "count": 1, "distances_Å": {"Rh–H": 1.492}, "bond_order": 0.91, "relaxed_force_constant_N_per_m": 320, "ligand's_intrinsic_charge_e": 0.01}, {"ligand": "iPr-amd", "count": 2, "binds": "by 2 of its 2 possible donor atoms", "distances_Å": {"Rh–N": [2.047, 2.089]}, "sum_of_those_bonds'_orders": 0.87, "ligand's_intrinsic_charge_e": -0.35}], "angles_degrees": {"H–Rh–N": [91, 92], "N–Rh–N": [63, 114, 120, 176]}, "centre's_charge_e": {"intrinsic": 0.69, "Bader": 0.85}, "dipole_moment_D": 0.69, "highest_filled_level_eV": -4.79, "orbital_gap_eV": 4.05, "zero_point_energy_kJ_per_mol": 1306.0, "entropy_at_298_K_J_per_mol_K": 749, "strongest_harmonic_infrared_bands_[cm⁻¹,km/mol]": [[1563, 184], [1584, 434], [1600, 437], [3047, 167], [3129, 188]], "atoms_Å": "Rh 0.000 0.000 0.000; H -1.335 -0.608 0.272; C -0.060 2.941 2.617; C -1.195 2.624 1.659; C -2.322 1.865 2.352; N -0.715 1.894 0.514; C -1.123 2.141 -0.720; C -1.894 3.356 -1.132; N -0.761 1.151 -1.512; C -1.052 0.998 -2.909; C 0.229 0.729 -3.687; C -2.089 -0.099 -3.121; H -0.417 3.527 3.466; H 0.383 2.023 3.004; H 0.724 3.504 2.109; H -1.606 3.581 1.316; H -3.168 1.731 1.675; H -1.980 0.872 2.648; H -2.670 2.395 3.242; H -1.439 4.256 -0.718; H -1.932 3.459 -2.213; H -2.919 3.302 -0.760; H -1.478 1.931 -3.294; H 0.021 0.571 -4.748; H 0.732 -0.157 -3.299; H 0.917 1.571 -3.590; H -1.743 -1.037 -2.684; H -3.028 0.163 -2.632; H -2.282 -0.261 -4.184; C 2.518 -0.099 2.891; C 1.410 -1.141 2.790; C 0.294 -0.880 3.788; N 0.885 -1.203 1.451; C 1.206 -2.138 0.578; C 1.991 -3.368 0.921; N 0.744 -1.802 -0.615; C 0.660 -2.616 -1.804; C 2.015 -2.901 -2.447; C -0.177 -3.878 -1.613; H 2.897 -0.018 3.912; H 3.351 -0.360 2.234; H 2.147 0.879 2.582; H 1.848 -2.115 3.040; H 0.682 -0.851 4.809; H -0.190 0.073 3.580; H -0.465 -1.661 3.725; H 2.069 -4.041 0.074; H 1.520 -3.903 1.746; H 3.001 -3.098 1.235; H 0.113 -2.000 -2.520; H 2.564 -1.969 -2.592; H 1.879 -3.374 -3.423; H 2.634 -3.563 -1.842; H 0.303 -4.598 -0.948; H -0.344 -4.374 -2.572; H -1.147 -3.621 -1.185"}}, {"species": "HiPr-amd", "name": "N,N'-diisopropylacetamidine", "formula": "C8H18N2", "smiles": "CC(=NC(C)C)NC(C)C", "spin": "singlet"}], "run_times": ["search over shapes, conformers and spins, with the learned potential OrbMol-v2, 4 runs (2 to 82 atoms): 10 to 3,142 s each on 4 vCPUs (AMD EPYC).", "PBE0-D3(BJ) relaxations and vibrations, in the DFT code (82 atoms): 222 s on one H200.", "single points in four functionals, with PBE0's charges and bond orders, in the DFT code, 2 runs (82 to 84 atoms): 143 to 164 s each on one H200.", "PBE0-D3(BJ) relaxations and vibrations, in the DFT code (2 atoms): 3 s on 4 vCPUs (AMD EPYC).", "single points in four functionals, with PBE0's charges and bond orders, in the DFT code (2 atoms): 10 s on 4 vCPUs (AMD EPYC).", "PBE0-D3(BJ) relaxations and vibrations, in the DFT code (56 atoms): 1,887 s on 32 vCPUs (AMD EPYC).", "single points in four functionals, with PBE0's charges and bond orders, in the DFT code (56 atoms): 612 s on 32 vCPUs (AMD EPYC).", "PBE0-D3(BJ) relaxations and vibrations, in the DFT code (28 atoms): 95 s on 16 vCPUs (AMD EPYC).", "single points in four functionals, with PBE0's charges and bond orders, in the DFT code (28 atoms): 60 s on 16 vCPUs (AMD EPYC).", "PBE0 single points without and with spin–orbit coupling, in the DFT code, 2 runs (82 to 84 atoms): 108 to 218 s each on 32 vCPUs (AMD EPYC).", "PBE0 single points without and with spin–orbit coupling, in the DFT code (2 atoms): 3 s on 4 vCPUs (AMD EPYC).", "PBE0 single points without and with spin–orbit coupling, in the DFT code (56 atoms): 114 s on 16 vCPUs (AMD EPYC).", "PBE0 single points without and with spin–orbit coupling, in the DFT code (28 atoms): 14 s on 8 vCPUs (AMD EPYC).", "search for the saddle point, with the learned potential OrbMol-v2 (84 atoms): 8,744 s on 4 vCPUs (AMD EPYC).", "PBE0-D3(BJ) saddle search and vibrations, in the DFT code (84 atoms): 109 s on one H200."]}